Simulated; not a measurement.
{"material": "amorphous Si₆₉Ca₃₁ oxynitride with 45% N", "nominal_atomic_percent": {"Ca": 13.03, "N": 26.09, "O": 31.89, "Si": 29.0}, "how_its_cells_were_made": "The learned potential PET-MAD-S 1.6 cooled 6 melts of about 100 atoms (starting temperature 3600 to 4100 K) at 80 to 90 K/ps, with its pressure corrected to DFT's, to 45% of their starting temperature, and then to 300 K in a few ps. VASP, in r²SCAN+rVV10 without spin, then relaxed each glass's atoms and volume at 0 K. Springs kept the hot anions from pairing. So fast a quench leaves more disorder than a real glass has, and the composition may really crystallise or unmix.", "cell": "Number 3 of 6. One cell's values scatter about the glass's.", "atoms_in_the_cell": {"Ca": 13, "N": 26, "O": 32, "Si": 29}, "structure": {"method": "A learned potential's quench, last relaxed in r²SCAN+rVV10 by our DFT code.", "cubic_cell_side_angstrom": 10.849, "positions_angstrom": {"Ca": [[5.21, 6.33, 7.87], [5.77, 7.27, 2.09], [6.02, 2.77, 9.36], [1.73, 0.86, 8.52], [9.3, 3.99, 4.17], [9.28, 5.35, 10.51], [5.44, 1.93, 2.62], [8.85, 2.25, 7.78], [1.8, 7.87, 7.86], [2.8, 9.36, 2.21], [8.52, 0.58, 4.68], [2.37, 4.73, 9.36], [8.94, 7.55, 4.45]], "N": [[3.9, 1.59, 9.51], [6.68, 7.22, 4.53], [4.93, 2.12, 4.96], [5.89, 10.6, 10.16], [3.46, 9.69, 9.02], [3.36, 6.98, 6.06], [5.48, 0.45, 7.52], [7.68, 1.07, 2.06], [2.45, 9.4, 4.61], [7.02, 4.62, 3.44], [9.6, 4.53, 7.94], [7.66, 9.59, 8.36], [1.06, 9.9, 7.06], [1.74, 5.64, 4.25], [0.09, 10.66, 4.66], [9.45, 8.6, 6.44], [4.14, 0.39, 1.35], [8.73, 3.72, 1.42], [8.45, 9.82, 0.19], [1.65, 2.24, 3.75], [1.53, 6.26, 1.9], [0.64, 10.73, 2.22], [8.94, 9.55, 3.03], [6.7, 10.31, 5.51], [1.35, 5.53, 7.23], [4.47, 8.53, 0.62]], "O": [[0.33, 8.11, 3.51], [8.04, 5.3, 5.8], [3.61, 7.19, 3.31], [7.89, 1.32, 9.48], [7.96, 6.83, 7.96], [6.4, 9.63, 1.91], [2.95, 3.83, 5.8], [0.98, 3.11, 8.46], [9.8, 8.23, 9.16], [10.09, 1.57, 0.63], [7.35, 5.98, 0.97], [4.6, 4.53, 9.88], [5.41, 4.88, 5.64], [3.94, 4.38, 3.52], [6.92, 4.5, 8.15], [5.81, 8.43, 6.84], [0.16, 10.21, 10.36], [0.34, 3.32, 5.94], [1.96, 8.22, 10.82], [7.36, 2.0, 6.07], [3.99, 5.58, 1.44], [9.58, 0.52, 6.81], [9.87, 1.93, 3.21], [5.99, 3.7, 1.1], [3.52, 6.99, 9.2], [3.52, 3.02, 0.94], [1.76, 1.25, 0.14], [2.13, 1.2, 6.13], [4.8, 8.97, 4.34], [10.43, 7.86, 0.76], [0.65, 5.9, 10.22], [9.96, 5.88, 3.45]], "Si": [[3.4, 1.5, 0.28], [8.96, 2.11, 1.7], [0.59, 6.45, 3.3], [6.7, 5.54, 4.78], [1.72, 10.46, 5.61], [7.54, 10.62, 9.77], [10.35, 10.03, 6.48], [9.88, 9.02, 10.58], [7.32, 4.58, 1.79], [5.95, 1.21, 5.96], [4.53, 4.29, 0.61], [4.44, 3.72, 4.94], [7.94, 10.25, 1.84], [8.17, 5.25, 7.47], [0.43, 0.51, 0.64], [5.22, 10.03, 0.77], [3.46, 8.07, 4.75], [10.59, 9.61, 3.24], [3.51, 8.37, 10.1], [0.32, 4.19, 7.43], [2.98, 5.69, 2.87], [1.01, 7.0, 0.47], [6.47, 9.92, 7.2], [1.76, 2.63, 5.35], [0.48, 1.16, 3.46], [2.28, 5.69, 5.85], [6.1, 8.66, 5.18], [4.58, 0.11, 9.02], [8.72, 8.3, 7.91]]}}, "density": {"method": "The volume that VASP's r²SCAN+rVV10 gave after the learned potential's quench.", "known_error": "It was 4% from the measured density (root mean square) in 45 oxide glasses and dense films.", "g_per_cm3": 2.88}, "thermal_conductivity": {"method": "Calculated by the harmonic theory of Allen and Feldman, in r²SCAN+rVV10 without spin, by our plane-wave PAW DFT code. That relaxed the cell's atoms again at its volume, to 0.003 eV/Å, and found its force constants by perturbation theory, at 500 eV and Γ. They were interpolated to 4×4×4 wavevectors, with the long-ranged forces of the Born charges. A mode's diffusivity sums its couplings to the others by the heat flux, and we gave that sum's delta function a Gaussian's standard deviation of 1.5 meV, which is four spacings of the lower half of the modes. The modes have Bose–Einstein statistics, and the structure is frozen at every temperature. Anharmonicity, the long free paths of sound waves, any electrons' heat and a film's interfaces are left out.", "known_error": "It usually reads low, and it failed its check on films. For about 55 bulk oxide glasses at room temperature, it gave a median 0.8 of the measured value, and 0.65 to 1.1 for eight in ten. About a quarter of those were measured as diffusivities, which we multiplied by our own heat capacities. For 19 oxide and nitride films the median was 0.8 too, but that range was 0.5 to 1.6, and it predicted the changes between one laboratory's films no better than assuming none. In–Zn and In–Ga–Zn oxides read 0.45 to 0.75, and no oxide of Hf or Zr could be checked. Other temperatures are nearly unchecked, and the cold values can be much lower still, as Si₃N₄'s was at 100 K.", "at_300_k_w_per_m_k": 1.0, "along_x_y_and_z_at_300_k_w_per_m_k": [1.1, 1.07, 0.84], "by_temperature_w_per_m_k": {"100 K": 0.466, "150 K": 0.674, "200 K": 0.82, "250 K": 0.925, "300 K": 1.0, "400 K": 1.1, "500 K": 1.17, "600 K": 1.2}}, "dielectric_response": {"method": "Perturbation theory in r²SCAN+rVV10 by our DFT code, on a shifted 2×2×2 mesh, with the ions' part from the harmonic modes at Γ. One soft mode can dominate that part in a cell.", "known_error": "These weren't themselves checked against measurements. In 356 oxide cells both constants were a median 2% above those of a method in VASP, whose static constant erred by about 25% against measured oxides. That one was 1.6 to 1.8 times too high for five of nine films with much La or Zr, and only 0.4 to 0.6 of the four highest measured constants, those of Nb₂O₅, SrTa₂O₆, LaLuO₃ and a bismuth borate.", "electronic_dielectric_constant": 3.25, "static_dielectric_constant": 9.74, "mean_born_charges_e": {"Ca": 2.39, "N": -2.26, "O": -1.95, "Si": 3.11}}, "run_times": ["r²SCAN+rVV10 relaxation, perturbation theory with a field and Allen–Feldman sums in our DFT code (100 atoms): 429 s on 16 vCPUs (AMD EPYC)."]}